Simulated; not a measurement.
{"formula": "Na2H2P2O7·6H2O", "space_group": "C2/c", "property": "refractive index and optical absorption", "method": {"name": "r²SCAN+rVV10 by independent particles, moved to HSE06's gap, without excitons, local fields, phonons or spin–orbit coupling", "program": "dft", "known_error": "In our tests on 54 crystals with direct gaps over 1.2 eV, it missed the refractive index measured below the gap by 3% on average, while Abbe numbers were about a quarter too high, and absorption near the edge was often only half the measured."}, "notes": ["Local fields would lower the index and the absorption most for light polarised perpendicular to its layers. In our tests on four layered semiconductors, that index less the one within the layers was 0.2 to 0.6 too high, so a large birefringence may be half the real one, and a small one many times too small or of the wrong sign.", "The onsets share the error of HSE06's gap. In our tests on 19 crystals other than halides to which it gave over 6 eV, HSE06 missed the measured gap, mostly an edge of absorption, by 0.65 eV on average, and was usually too narrow.", "The remaining notes are on the crystal's structure and ground state.", "The gap in r²SCAN+rVV10 is typically 20 to 30% too narrow, by our tests."], "values": {"refractive_index_at_long_wavelengths": 1.48, "electronic_permittivity": 2.19, "refractive_index_at_589_nm": 1.49, "refractive_index_at_589_nm_by_polarisation": {"along c": 1.48, "along b": 1.49, "perpendicular to the bc plane": 1.5}, "birefringence_at_long_wavelengths": 0.015, "birefringence_at_589_nm": 0.015, "abbe_number": 87, "onset_of_direct_absorption_at_1_per_μm_eV": 7.75, "onset_above_band_gap_eV": 0.44, "onset_of_direct_absorption_at_10_per_μm_eV": 8.9, "direct_absorption_at_589_nm_per_μm": 0, "efficiency_of_an_ideal_solar_cell_0.5_μm_thick_by_direct_absorption_percent": 0.0}, "measured": ["Measured on Na2H2P2O7(H2O)6 (monoclinic): refractive index 1.4645 (at 589 nm).", "Measured on Na2H2P2O7(H2O)6 (phase not stated): refractive index 1.4645 (at 589 nm, anisotropic crystal).", "Measured on Na2H2P2O7(H2O)6 (monoclinic): refractive index 1.4645 (single listed value)."], "structure": {"cell": {"a": 13.879, "b": 6.814, "c": 13.159, "beta": 117.34}, "sites": [["Na", "8f", 0.237, 0.1194, 0.2307], ["H", "8f", -0.0029, 0.0127, 0.8861], ["H", "8f", 0.0304, 0.3134, 0.6564], ["H", "8f", 0.0564, 0.1688, 0.98], ["H", "8f", 0.16, 0.1196, 0.8776], ["H", "8f", 0.1782, 0.2315, 0.5553], ["H", "8f", 0.2126, 0.3771, 0.4025], ["H", "8f", 0.217, 0.4281, 0.0674], ["P", "8f", -0.003, 0.3685, 0.3606], ["O", "4e", 0, 0.2742, 0.25], ["O", "8f", 0.0379, 0.1362, 0.8997], ["O", "8f", 0.0622, 0.215, 0.1077], ["O", "8f", 0.074, 0.4414, 0.6848], ["O", "8f", 0.1106, 0.4175, 0.4477], ["O", "8f", 0.2223, 0.1166, 0.862], ["O", "8f", 0.229, 0.1493, 0.618]], "relaxed_in": "r²SCAN+rVV10", "starting_structure": "a calculated one from the Materials Project"}, "ground_state": {"method": "r²SCAN+rVV10", "program": "dft", "energy_above_hull_meV_per_atom": 3, "magnetic_order": "none"}, "notes_on_the_results": {"notes": ["Every transition is moved up by 1.29 eV, which makes the least direct gap 7.32 eV, as in HSE06. That is also its band gap.", "The transition across r²SCAN+rVV10's least direct gap, at Γ, is forbidden or nearly so: its Kane energy 2|p|²/m is under 0.01 eV. The first transition at that point whose mean Kane energy is 1 eV or more lies 1.15 eV higher.", "Direct absorption that is under 1 per μm, but can still matter in a thick piece, begins at the least direct gap of 7.32 eV.", "Some polarisation reaches 1 per μm at 7.60 eV, and at 8.32 eV all of them do, a spread of 0.73 eV. The first polarisation lies along b and the last nearly perpendicular to the ab plane, 90° apart.", "Up to 14 eV, the mean ε₂, smoothed by 0.1 eV, has a peak of 2.1 at 11.5 eV."]}, "run_times": {"this_property": ["HSE06 single point with band energies (62 atoms, 15 k-points, bands at 6 k-points): 38 s on 16 vCPUs (AMD EPYC).", "r²SCAN+rVV10 single point with independent-particle optics (62 atoms, 32 k-points, 269 bands, k·p interpolation between the k-points): 47 s on 16 vCPUs (AMD EPYC).", "r²SCAN+rVV10 single point with independent-particle optics (62 atoms, 32 k-points, 1 k-point for the optics, 104 empty bands): 35 s on 16 vCPUs (AMD EPYC).", "Together these used 32 vCPU-minutes."]}}